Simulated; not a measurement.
{"formula": "La3CoGa", "space_group": "C2/m", "property": "electric field gradients and quadrupole couplings", "method": {"name": "r²SCAN", "program": "dft", "known_error": "In our tests on 74 crystals, 83 quadrupole couplings of various elements lay typically 10% from the measured ones, and within 25% four times in five, though small ones can be far off."}, "notes": ["The gradients are for atoms at rest. Vzz is the tensor's principal value of largest size. A coupling is the size of eQVzz/h, for the isotope's tabulated quadrupole moment Q (Stone, IAEA, INDC(NDS)-0833, 2021). A site's number counts its element's sites in the structure's order.", "At La1, La2, La3 and Co, a coarser mesh of k-points may change the gradient by up to a quarter, or by 0.04 × 10²¹ V/m² where it is small.", "The remaining notes are on the crystal's structure and ground state.", "r²SCAN puts the magnetic metals Cr, Fe and Co too low in energy beside many of their compounds, so one that has been made can seem unstable, most of all where that element is among its competing phases."], "caution": "Some of these results are doubtful; see the notes after them.", "structure": {"cell": {"a": 11.387, "b": 5.266, "c": 9.781, "beta": 112.81}, "sites": [["La", "4i", 0.1168, 0, 0.2586], ["La", "4i", 0.1521, 0, 0.6345], ["La", "4i", 0.3738, 0, 0.0744], ["Co", "4i", 0.0842, 0, 0.9362], ["Ga", "4i", 0.4224, 0, 0.5679]], "relaxed_in": "r²SCAN", "starting_structure": "a calculated one from the Alexandria database"}, "values": {"sites": {"La1": {"Vzz_1e21_V_per_m2": 19.5, "asymmetry": 0.19, "isotope": "139La", "quadrupole_coupling_size_MHz": 97.3, "highest_NQR_line_MHz": 20.8}, "La2": {"Vzz_1e21_V_per_m2": -9.33, "asymmetry": 0.94, "isotope": "139La", "quadrupole_coupling_size_MHz": 46.5, "highest_NQR_line_MHz": 9.01}, "La3": {"Vzz_1e21_V_per_m2": -9.39, "asymmetry": 0.47, "isotope": "139La", "quadrupole_coupling_size_MHz": 46.8, "highest_NQR_line_MHz": 9.79}, "Co": {"Vzz_1e21_V_per_m2": -11.5, "asymmetry": 0.53, "isotope": "59Co", "quadrupole_coupling_size_MHz": 117, "highest_NQR_line_MHz": 24.4}, "Ga": {"Vzz_1e21_V_per_m2": -3.9, "asymmetry": 0.65, "Vzz_axis": "along b", "isotope": "69Ga", "quadrupole_coupling_size_MHz": 16.1, "highest_NQR_line_MHz": 8.6}}}, "ground_state": {"method": "r²SCAN", "program": "dft", "energy_above_hull_meV_per_atom": 79, "magnetic_order": "none"}, "notes_on_the_results": {"notes": ["By Löwdin's projections, Ga's p orbital along the axis of Vzz holds 0.78 electrons, and the two across it 0.75 each on average. These counts move charge from anions to cations, so they compare only between sites with like neighbours, and to about 0.03 electron. In our tests an imbalance of under 0.2 electron followed the gradient poorly.", "Where the asymmetry is near 1, Vzz's sign and axis say little."]}, "run_times": {"this_property": ["r²SCAN single point with electric field gradients, 2 runs (10 atoms): 25 s (720 k-points) and 60 s (1,512 k-points) on 16 vCPUs (AMD EPYC).", "r²SCAN single point (10 atoms, 375 k-points): 26 s on 16 vCPUs (AMD EPYC).", "Together these used 30 vCPU-minutes."]}}